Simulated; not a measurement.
{"formula": "Sc5Au2", "space_group": "Ibam", "property": "orbital make-up of the electronic states", "method": {"name": "r²SCAN, with Löwdin's projections of the states", "program": "our DFT code", "known_error": "In our tests on 61 crystals, our DFT code and VASP agreed within 0.05 eV on a centre and 1 point on a share nine times in ten, but another choice of orbitals often changes a share by 10 to 60% of itself, and typically moves a centre by 0.1 eV, or by 0.3 for an early metal's d and 0.7 for a metal's p."}, "notes": ["Our DFT code projects the states on free atoms' orbitals, made orthogonal by Löwdin's method, and our own script averages over energy, so counts and shares are approximate.", "A shell's centre is the mean energy of the middle 80% of its filled states, over all its element's atoms, and its marks are the means around their 10% and 90% points. Its count includes its share of the bonds, so a formally empty shell has one too.", "Energies are from the Fermi level, and states are counted down to −12 eV, or −17 for Sc 3d. A shell may have gaps between its marks, so its centre is a mean and needn't be a level. Weight in a distant band can pull a mark far out, and the centre too.", "Densities of states are of both spins, and are converged to about 5%, except beside narrow peaks and in dips. Those at the Fermi level are averaged over about 0.1 eV, so beside a steep edge they take in its tail.", "The rest of the states lies in shells that aren't named, such as most elements' outer s, or in no orbital, as between the atoms. Most metals' empty p shells aren't projected on, so their neighbours' counts and shares take in part of that weight.", "The d shell of Sc is wide enough to take in part of the neighbours' states, so its weight in the filled states and at the Fermi level can be too high.", "These states are calculated without spin–orbit coupling, which would split Au 5d."], "caution": "The crystal's structure or ground state is in some doubt; see the notes after the results.", "structure": {"cell": {"a": 6.668, "b": 14.41, "c": 6.327}, "sites": [["Sc", "4a", 0, 0, 0.25], ["Sc", "8g", 0, 0.2289, 0.25], ["Sc", "8j", 0.1447, 0.4122, 0], ["Au", "8j", 0.2515, 0.6181, 0]], "relaxed_in": "r²SCAN", "starting_structure": "a calculated one from the Alexandria database"}, "values": {"filled_shells": {"Sc 3d": {"electrons_per_atom": 1.9, "centre_eV": -1.52, "lower_mark_eV": -5.2, "upper_mark_eV": -0.3}, "Au 5d": {"electrons_per_atom": 9.5, "centre_eV": -5.38, "lower_mark_eV": -5.6, "upper_mark_eV": -5.1}}, "states_at_the_fermi_level_per_eV_per_atom": 0.45, "mean_states_per_eV_per_atom_in_ranges_from_the_fermi_level": {"−1.5 to 0 eV": 0.81, "−0.3 to 0 eV": 0.65, "0 to 0.3 eV": 0.7, "0 to 1.5 eV": 1.41}, "shares_at_the_fermi_level_percent": {"Sc 3d": 79, "Au 5d": 3, "the rest": 17}, "states_at_the_fermi_level_per_eV_per_atom_of_its_element": {"Sc 3d": 0.5, "Au 5d": 0.053}}, "ground_state": {"method": "r²SCAN", "program": "our DFT code", "energy_above_hull_meV_per_atom": 75, "magnetic_order": "ferromagnetic", "kind_of_order_is_decided_in_this_method": false}, "notes_on_the_results": {"notes": ["Within 1.5 eV of the Fermi level the density of states, per eV and atom and averaged over about 0.1 eV, is highest (1.96) at +0.80 eV. Within 1.5 eV of the Fermi level it is lowest (0.34) at −1.45 eV.", "The remaining notes are on the crystal's structure and ground state.", "The magnetic order is undecided, since the lowest states are too close to rank with confidence. DFT often gives a metal weak moments that the real one lacks, so this one's may not be real."]}, "run_times": {"this_property": ["Our DFT code, r²SCAN single point with density of states (14 atoms, 6×6×6 k-mesh, 12×12×12 k-mesh for the density of states, spin-polarised): 80 s on 16 vCPUs (AMD EPYC)."]}}